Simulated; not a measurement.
{"material": "amorphous Hf₀.₇Sc₀.₃O₁.₈₅ on GaN", "family": "amorphous insulators on GaN and silicon carbide", "design": {"channel": "GaN", "host": "Hf", "guest": "Sc", "share": 0.3, "nitrogen": 0}, "what": "one cell of amorphous Hf₀.₇Sc₀.₃O₁.₈₅", "formula": "Hf24Sc10O63", "method": "Quenched from the melt with the learned potential PET-MAD, which also gave the vibrations, and relaxed with its cell in r²SCAN (our DFT code). The gap with vibrations is from one snapshot, so its difference from the gap at rest is noisy. A gap is at Γ. It passes over one filled level for every 20 anions, and up to as many empty ones that are spread over fewer than ten atoms. The optical permittivity is from r²SCAN in VASP.", "check_against_measurements": {"summary": "Barriers for holes were compared with 18 photoemission values from three groups, mostly of simple oxides on GaN. A change of insulator within one group's values was 0.63 eV off, against 1.03 eV for predicting no change, but among the metal oxides alone it was hardly better than predicting no change. Barriers for electrons failed the same check (1.6 eV off, no better than no change), and oxynitrides, the interface's own dipole and the other properties are unchecked.", "properties": {"barrier for holes": {"bar": "missed, with an error in a change of 0.63 eV, where 0.5 was allowed and predicting no change gives 1.03", "least_change_taken_as_resolved": "0.65 eV"}}, "failed": {"barrier for electrons": "an error in a change of 1.63 eV, against a bar of 0.50 and 1.60 for predicting no change"}}, "known_limit": "Against 12 measured cases on GaN and SiC, ten of this method's conduction edges were within about 0.8 eV, as often high as low. MgO's was about 3 eV too low, and that of an oxide of Al and Ti 1.5 eV too high. So a change in the barrier for electrons between insulators was no better than predicting none.", "caveats": ["By our own rule, a cell is partly crystallised if its cations' strongest Bragg peak is over half a perfect crystal's. Glassy ones have 0.15 to 0.4 of it, and some lie between.", "The hybrid's gaps of these glasses can miss those of real films by about 2 eV either way. Silica's is 9.9 eV against a measured 8.9 (Afanas'ev and Stesmans, 2000), and MgO's barriers on GaN are 2.3 eV for holes and 0.1 for electrons, against a measured 1.2 and 2.8 (Supardan and colleagues, 2019)."], "quench_ps": 14.1, "partly_crystallised": false, "density_g_cm3": 7.33, "optical_permittivity_zz": 3.982, "gap_ev": {"r2scan": 4.669, "hse06": 5.815, "dielectric_dependent_pbe0": 6.581, "dielectric_dependent_pbe0_with_vibrations": 6.257}, "cations": {"Hf": {"anions_around": 6.292, "median_bond_angstrom": 2.085}, "Sc": {"anions_around": 5.9, "median_bond_angstrom": 2.119}}, "largest_force_left_ev_angstrom": 0.042, "structure_from_learned_potential": {"lattice_angstrom": [[10.928, 0.0, 0.0], [0.0, 10.928, 0.0], [0.0, 0.0, 10.928]], "sites_fractional": [["O", 0.053, 0.1909, 0.9328], ["Hf", 0.5686, 0.7214, 0.8414], ["Hf", 0.4724, 0.4835, 0.621], ["Hf", 0.2243, 0.3176, 0.5558], ["O", 0.2301, 0.0157, 0.019], ["O", 0.4717, 0.8042, 0.9873], ["O", 0.7337, 0.0648, 0.1611], ["Hf", 0.0687, 0.015, 0.9202], ["O", 0.5071, 0.9725, 0.176], ["Sc", 0.6263, 0.9524, 0.0309], ["O", 0.5591, 0.587, 0.984], ["O", 0.5109, 0.7057, 0.2171], ["Hf", 0.4797, 0.8343, 0.5777], ["O", 0.3424, 0.4202, 0.4179], ["O", 0.6313, 0.5189, 0.3219], ["O", 0.7666, 0.0038, 0.6332], ["O", 0.6324, 0.2169, 0.6973], ["Sc", 0.8999, 0.9965, 0.2054], ["O", 0.1832, 0.8974, 0.8177], ["O", 0.8284, 0.2667, 0.4954], ["O", 0.6675, 0.8746, 0.8613], ["Hf", 0.7566, 0.3481, 0.6471], ["O", 0.7695, 0.8918, 0.3359], ["Hf", 0.6962, 0.3485, 0.3572], ["O", 0.8837, 0.39, 0.3047], ["Sc", 0.7029, 0.6692, 0.2201], ["Hf", 0.3873, 0.8579, 0.257], ["O", 0.2907, 0.8554, 0.5457], ["O", 0.2964, 0.7008, 0.3411], ["Sc", 0.4529, 0.5741, 0.3387], ["O", 0.4507, 0.6448, 0.5209], ["O", 0.179, 0.2338, 0.3375], ["O", 0.5939, 0.5228, 0.7504], ["O", 0.7337, 0.8117, 0.0979], ["Sc", 0.1275, 0.7135, 0.2279], ["Hf", 0.1862, 0.5375, 0.791], ["O", 0.7481, 0.6608, 0.8696], ["O", 0.2855, 0.5151, 0.6309], ["O", 0.3967, 0.3188, 0.6517], ["Hf", 0.7072, 0.483, 0.9345], ["O", 0.2765, 0.7693, 0.1197], ["O", 0.1322, 0.3635, 0.726], ["O", 0.945, 0.9315, 0.0231], ["Hf", 0.3511, 0.9176, 0.906], ["Hf", 0.7394, 0.2268, 0.0497], ["Hf", 0.6474, 0.0386, 0.7679], ["Hf", 0.9519, 0.5303, 0.418], ["O", 0.5142, 0.0131, 0.6279], ["O", 0.2506, 0.2876, 0.121], ["Hf", 0.9181, 0.0894, 0.5961], ["O", 0.7228, 0.0909, 0.9281], ["O", 0.5051, 0.8902, 0.4024], ["O", 0.9888, 0.0082, 0.7526], ["O", 0.1343, 0.6741, 0.6831], ["O", 0.0438, 0.9313, 0.5324], ["Sc", 0.9713, 0.4997, 0.0906], ["Hf", 0.5016, 0.1878, 0.5615], ["O", 0.0723, 0.6755, 0.4231], ["O", 0.0057, 0.1497, 0.196], ["O", 0.6289, 0.3249, 0.9495], ["O", 0.0842, 0.1773, 0.5393], ["O", 0.6616, 0.2957, 0.1958], ["O", 0.7973, 0.5731, 0.081], ["Hf", 0.9208, 0.8264, 0.4123], ["Sc", 0.2429, 0.6736, 0.5177], ["Hf", 0.3972, 0.635, 0.0595], ["O", 0.2607, 0.9891, 0.2981], ["O", 0.5967, 0.174, 0.4039], ["O", 0.9017, 0.7557, 0.5838], ["O", 0.9131, 0.0696, 0.3981], ["O", 0.0815, 0.4067, 0.4616], ["O", 0.0576, 0.4869, 0.9204], ["O", 0.8302, 0.4578, 0.784], ["O", 0.0961, 0.5129, 0.2284], ["O", 0.5984, 0.3798, 0.5276], ["O", 0.3695, 0.5055, 0.1846], ["Hf", 0.7993, 0.6531, 0.6892], ["Hf", 0.993, 0.2354, 0.3694], ["Hf", 0.9868, 0.3291, 0.8441], ["Sc", 0.1948, 0.1287, 0.1714], ["O", 0.8548, 0.6635, 0.3299], ["O", 0.8262, 0.5152, 0.5559], ["O", 0.8678, 0.3544, 0.0029], ["O", 0.6411, 0.7431, 0.6545], ["O", 0.0105, 0.6813, 0.0777], ["O", 0.3151, 0.5881, 0.9025], ["Hf", 0.0501, 0.8361, 0.6947], ["Hf", 0.8713, 0.7566, 0.9886], ["O", 0.3221, 0.1509, 0.5229], ["Hf", 0.2382, 0.3969, 0.2592], ["O", 0.0234, 0.8639, 0.2656], ["Sc", 0.6287, 0.012, 0.315], ["Sc", 0.2097, 0.0173, 0.4724], ["O", 0.9345, 0.7555, 0.8113], ["O", 0.8867, 0.2339, 0.7194], ["O", 0.483, 0.032, 0.8851], ["O", 0.4227, 0.8046, 0.7565]]}, "structure_after_r2scan": {"lattice_angstrom": [[10.745, -0.023, -0.059], [-0.023, 10.914, -0.09], [-0.059, -0.09, 11.092]], "sites_fractional": [["O", 0.0565, 0.1935, 0.9333], ["Hf", 0.5675, 0.7221, 0.8409], ["Hf", 0.4729, 0.4851, 0.6152], ["Hf", 0.2216, 0.3164, 0.5573], ["O", 0.2298, 0.0159, 0.0187], ["O", 0.4728, 0.8056, 0.9871], ["O", 0.7335, 0.0641, 0.1628], ["Hf", 0.0683, 0.0173, 0.9164], ["O", 0.5082, 0.9707, 0.1791], ["Sc", 0.6259, 0.9543, 0.0326], ["O", 0.5596, 0.5895, 0.9817], ["O", 0.5138, 0.7073, 0.2166], ["Hf", 0.4792, 0.837, 0.5804], ["O", 0.3504, 0.4236, 0.4162], ["O", 0.6338, 0.52, 0.3239], ["O", 0.7613, 0.0045, 0.6353], ["O", 0.6341, 0.2189, 0.7007], ["Sc", 0.899, 0.9862, 0.1975], ["O", 0.1833, 0.8999, 0.8156], ["O", 0.8294, 0.2606, 0.4964], ["O", 0.6703, 0.8767, 0.8625], ["Hf", 0.7604, 0.3463, 0.6455], ["O", 0.7612, 0.8737, 0.3269], ["Hf", 0.692, 0.3473, 0.3587], ["O", 0.8799, 0.3814, 0.3098], ["Sc", 0.7076, 0.6795, 0.2196], ["Hf", 0.3877, 0.8585, 0.2607], ["O", 0.2869, 0.8558, 0.5479], ["O", 0.2967, 0.7041, 0.3428], ["Sc", 0.4544, 0.577, 0.3376], ["O", 0.4493, 0.6475, 0.5203], ["O", 0.1762, 0.2325, 0.3373], ["O", 0.5895, 0.5244, 0.7496], ["O", 0.7409, 0.8154, 0.0944], ["Sc", 0.1288, 0.7111, 0.2296], ["Hf", 0.1879, 0.5393, 0.7876], ["O", 0.7492, 0.6597, 0.8662], ["O", 0.284, 0.5144, 0.6282], ["O", 0.3977, 0.3204, 0.6494], ["Hf", 0.7061, 0.4831, 0.9325], ["O", 0.2777, 0.7697, 0.1232], ["O", 0.1324, 0.3619, 0.7244], ["O", 0.9482, 0.931, 0.0188], ["Hf", 0.3507, 0.9179, 0.9067], ["Hf", 0.7381, 0.231, 0.0561], ["Hf", 0.6466, 0.0422, 0.7741], ["Hf", 0.9525, 0.5275, 0.416], ["O", 0.5094, 0.0151, 0.6362], ["O", 0.2565, 0.2853, 0.1289], ["Hf", 0.9143, 0.0875, 0.594], ["O", 0.7239, 0.0958, 0.9335], ["O", 0.5044, 0.8945, 0.4075], ["O", 0.9893, 0.0099, 0.749], ["O", 0.1346, 0.6747, 0.683], ["O", 0.0406, 0.9329, 0.5309], ["Sc", 0.9758, 0.5032, 0.084], ["Hf", 0.5021, 0.1864, 0.5645], ["O", 0.0725, 0.6761, 0.4255], ["O", 0.0031, 0.1423, 0.1968], ["O", 0.6244, 0.3281, 0.9605], ["O", 0.0809, 0.176, 0.5349], ["O", 0.6527, 0.2898, 0.2014], ["O", 0.7994, 0.5765, 0.0762], ["Hf", 0.9191, 0.8251, 0.4109], ["Sc", 0.2421, 0.6718, 0.5171], ["Hf", 0.3985, 0.6361, 0.0605], ["O", 0.2598, 0.9895, 0.2992], ["O", 0.5951, 0.1717, 0.4087], ["O", 0.898, 0.7573, 0.5805], ["O", 0.9027, 0.0601, 0.395], ["O", 0.0879, 0.4092, 0.4589], ["O", 0.0597, 0.4897, 0.9159], ["O", 0.83, 0.4545, 0.7844], ["O", 0.0913, 0.5116, 0.2307], ["O", 0.6015, 0.3785, 0.5294], ["O", 0.3626, 0.5116, 0.1851], ["Hf", 0.8009, 0.654, 0.6884], ["Hf", 0.9879, 0.2271, 0.3681], ["Hf", 0.9887, 0.3285, 0.8437], ["Sc", 0.1967, 0.1266, 0.1736], ["O", 0.8608, 0.6585, 0.3244], ["O", 0.8324, 0.5135, 0.5574], ["O", 0.8689, 0.3553, 0.0028], ["O", 0.6405, 0.7433, 0.656], ["O", 0.0162, 0.6833, 0.0741], ["O", 0.3147, 0.595, 0.9016], ["Hf", 0.051, 0.8383, 0.6901], ["Hf", 0.8743, 0.7559, 0.9827], ["O", 0.3205, 0.1504, 0.5226], ["Hf", 0.238, 0.3963, 0.2642], ["O", 0.0236, 0.8604, 0.2673], ["Sc", 0.6315, 0.0119, 0.3166], ["Sc", 0.208, 0.0154, 0.4709], ["O", 0.9356, 0.7581, 0.8065], ["O", 0.8899, 0.2323, 0.7181], ["O", 0.4838, 0.0337, 0.8895], ["O", 0.4222, 0.8073, 0.7567]]}, "run_times": ["r²SCAN and HSE06 on the channel's crystal in our DFT code (4 atoms): 11 s on 16 vCPUs (Intel Xeon).", "melt, quench and vibrations of the glass with PET-MAD, 6 runs (97 atoms): 1,925 to 2,149 s each on 4 vCPUs (AMD EPYC).", "r²SCAN relaxation of the glass in our DFT code, 6 runs (97 atoms): 108 to 354 s each on 16 vCPUs (AMD EPYC, Intel Xeon).", "levels of the glass in our DFT code, once with HSE06 and twice with dielectric-dependent PBE0, 6 runs (97 atoms): 325 to 1,279 s each on 16 vCPUs (AMD EPYC, Intel Xeon).", "melt and quench of the insulator on the channel with PET-MAD, 10 runs (291 atoms): 1,119 to 1,877 s each on 16 vCPUs (AMD EPYC).", "r²SCAN relaxation of the stack in our DFT code, 10 runs (381 atoms): 433 to 1,023 s each on 16 vCPUs (AMD EPYC, Intel Xeon)."]}